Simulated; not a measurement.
{"formula": "SrFe2In3", "space_group": "Cmcm", "property": "relaxed structure and formation energy", "method": {"name": "r²SCAN", "program": "dft", "known_error": "On magnetic metals in our tests, it missed measured formation enthalpies by 0.08 eV per atom and volumes by 2% on average. Its competing phases and elements may have used any of our builds. Put on one zero, their energies agreed within 0.13 meV per atom in nine of ten, but about one magnetic run in fifty ended in another state."}, "notes": ["DFT took every step of the relaxation. No distortion of lower symmetry was looked for, except any that an order of spins or orbitals brings, so the crystal may be unstable against one.", "The hull is built from a list of measured and predicted phases of these elements, in the same method. Most of those were relaxed by a learned potential and then loosely by DFT, which in a few left the potential's cell as it was.", "In our tests the cohesive energies of 22 transition metals missed by 0.4 eV per atom on average, and a compound carries its elements' errors in proportion.", "The states at the Fermi level are averaged over about 0.1 eV.", "A label such as In1 counts that element's sites, in the structure's order.", "Our list of phases has no other structure of this formula, so none was compared.", "r²SCAN puts the magnetic metals Cr, Fe and Co too low in energy beside many of their compounds, so one that has been made can seem unstable, most of all where that element is among its competing phases. In our tests, the formation energies of CoSb, Co₂P, Zr₂Co, HfCo₂, FeGe, FeSi and Cr₃Si lay about 0.1 to 0.2 eV per atom above measured ones, but those of Pt's alloys with Cr or Fe (CrPt₃, FePt, FePt₃ and Fe₃Pt) lay about as far below.", "r²SCAN can give a metal moments that are too large, or that the real one lacks, and can choose the wrong order."], "values": {"formation_energy_eV_per_atom": -0.076, "energy_above_hull_meV_per_atom": 249, "cohesive_energy_eV_per_atom": 3.13, "band_gap_eV": 0.0, "states_at_fermi_level_per_eV_per_atom": 0.5, "unenhanced_sommerfeld_coefficient_mJ_per_K2_per_mol_of_atoms": 1.19, "density_g_per_cm3": 6.59, "volume_Å3_per_atom": 22.82, "magnetic_order": "antiferromagnetic", "kind_of_order_is_decided_in_this_method": true, "net_moment_μB_per_formula_unit": 0.0, "dimensions_of_bonding": 3, "is_polar": false, "nearest_neighbours_Å": {"Fe–In": 2.66, "Sr–In": 3.5}, "neighbours": {"Sr": "11 In (9 at 3.50 to 3.67 and 2 at 4.14 Å), 8 Fe (4 at 3.84 and 4 at 4.01 Å) and 2 Sr at 4.09 Å", "Fe": "6 In (2 at 2.66, 2 at 2.75 and 2 at 2.83 Å), 2 Fe at 2.74 Å and 2 Sr at 3.84 Å", "In1": "4 Fe at 2.75 Å, 4 In (2 at 2.91 and 2 at 2.93 Å) and 3 Sr (1 at 3.50 and 2 at 3.67 Å)", "In2": "4 Fe (2 at 2.66 and 2 at 2.83 Å), 3 In (1 at 2.91 and 2 at 3.04 Å) and 4 Sr (2 at 3.52, 1 at 3.54 and 1 at 4.14 Å)"}, "lowest_mixture_of_other_formulas": [{"formula": "SrIn4", "space_group": "I4/mmm", "share_of_atoms": 0.417, "formation_energy_eV_per_atom": -0.407, "structure_is_from": "the Materials Project"}, {"formula": "Fe", "share_of_atoms": 0.333}, {"formula": "SrIn2", "space_group": "P6_3/mmc", "share_of_atoms": 0.25, "formation_energy_eV_per_atom": -0.621, "structure_is_from": "the Materials Project"}], "energy_above_that_mixture_meV_per_atom": 249}, "structure": {"cell": {"a": 11.148, "b": 8.974, "c": 5.475}, "sites": [["Sr", "4c", 0, 0.1693, 0.25], ["Fe", "8e", 0.291, 0, 0], ["In", "4c", 0, 0.5588, 0.25], ["In", "8g", 0.1942, 0.776, 0.25]], "relaxed_in": "r²SCAN", "before_relaxation": {"source": "a guess, made by putting other elements into a known structure and scaling its cell", "space_group": "Cmcm", "cell": {"a": 11.303, "b": 8.426, "c": 5.581}, "sites": [["Sr", "4c", 0, 0.1525, 0.25], ["Fe", "8e", 0.3043, 0, 0], ["In", "4c", 0, 0.5657, 0.25], ["In", "8g", 0.2019, 0.7761, 0.25]]}}, "notes_on_the_results": {"notes": ["The formation energy is relative to fcc Sr (ferromagnetic in r²SCAN, unlike the real metal; the moments lower that metal by about 8 meV per Sr atom), ferromagnetic bcc Fe and tetragonal In."]}, "run_times": {"relaxation_and_ground_state": ["The learned potential PET-OMat, first guess at the structure, which DFT may not use (12 atoms): 10 s on 4 vCPUs (AMD EPYC).", "r²SCAN single point, 4 runs (12 atoms): from 14 s (180 k-points, light settings) to 20 s (48 k-points, spin-polarised) on 4 vCPUs (AMD EPYC), summing to 65 s.", "r²SCAN single point, 46 runs (spin-polarised): from 11 s (12 atoms, 180 k-points, light settings) to 95 s (24 atoms, 90 k-points, light settings) on 16 vCPUs, summing to 20 min.", "r²SCAN relaxation, 6 runs (spin-polarised): from 10 s (12 atoms, 54 k-points, 3 steps) to 38 s (12 atoms, 180 k-points, 5 steps) on 16 vCPUs, summing to 2.4 min.", "r²SCAN single point (24 atoms, 90 k-points, spin-polarised, light settings): 45 s on 16 vCPUs (AMD EPYC).", "r²SCAN relaxation (24 atoms, 90 k-points, spin-polarised, 7 steps): 8.4 min on 16 vCPUs (AMD EPYC).", "r²SCAN single point with band energies (12 atoms, 336 k-points, bands at 137 k-points, spin-polarised): 63 s on 16 vCPUs (AMD EPYC).", "Together these used 8.8 vCPU-hours."]}}